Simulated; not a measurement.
{"formula": "SrCa2Rh", "space_group": "Cmcm", "property": "optical response and colour of a metal", "method": {"name": "r²SCAN", "program": "dft", "known_error": "In our tests on 21 metals, its reflectance near 633 nm missed the measured one by 4 percentage points in the median, but by 19 to 28 in copper, TiN and AuAl₂, and in an earlier test by 38 in VN."}, "notes": ["The spectrum is that of independent particles, without local fields or spin–orbit coupling. The free electrons' damping isn't calculated, but taken as 0.1 eV. The transitions between bands are smeared by 0.1 eV, and their lifetimes, which would smooth peaks and dips, are left out.", "A reflectance is a flat surface's at normal incidence, and the colour is that of its mirror reflection in daylight. They and ε are means over polarisations. The film is free-standing and has that mean ε, and the sunlight is AM1.5G. The sphere is far smaller than the wavelength, and a value for a range is a mean over photon energy.", "Local fields would change ε most for light polarised perpendicular to its layers.", "The lowest plasmon is taken as the first energy at which ε₁ rises through zero with an ε₂ under 2, or under 5 if that zero is sharp. The strongest peak of energy loss can lie far higher."], "values": {"unscreened_plasma_energy_of_free_electrons_eV": 2.98, "least_unscreened_plasma_energy_over_polarisations_eV": 2.82, "polarisation_of_plasmon_and_onset": "none, as they are those of the mean ε", "lowest_plasmon_eV": 5.89, "interband_onset_eV": null, "reflectance_percent": {"450 nm": 51, "550 nm": 53, "633 nm": 56, "650 nm": 56}, "permittivity_at_633_nm": {"ε1": -4.7, "ε2": 13}, "interband_ε2": {"0.5 eV": 38, "0.75 eV": 32, "1 eV": 29, "1.25 eV": 21, "1.5 eV": 16, "2 eV": 12, "3 eV": 6.4, "5 eV": 2.3}, "plasmonic_quality_−ε1/ε2_at_633_nm": 0.36, "colour_CIELAB": {"L*": 78, "a*": 2, "b*": 3, "C*": 4}, "sunlight_absorbed_by_an_opaque_piece_percent": 43, "daylight_through_a_10_nm_film_percent": 38, "width_of_hyperbolic_range_eV": 0.0, "absorption_of_a_small_sphere_in_water_um2_per_um3": {"400 to 700 nm": 30, "700 to 1350 nm": 7.5}, "mean_interband_ε2_from_800_to_2500_nm": 26}, "structure": {"cell": {"a": 4.187, "b": 12.84, "c": 9.555}, "sites": [["Sr", "4c", 0, 0.0776, 0.25], ["Ca", "8f", 0, 0.3441, 0.0709], ["Rh", "4c", 0, 0.753, 0.25]], "relaxed_in": "r²SCAN", "starting_structure": "a calculated one from the Alexandria database"}, "ground_state": {"method": "r²SCAN", "program": "dft", "energy_above_hull_meV_per_atom": 26, "magnetic_order": "none"}, "notes_on_the_results": {"notes": ["The free electrons' plasma energy is 2.98 eV (3.0 along a, 3.1 along b and 2.8 along c). With the transitions between bands, the lowest plasmon lies at 5.89 eV, where the mean ε₁ rises through zero and ε₂, with the free electrons' part, is 1.9. By axis, the lowest plasmons are: none under 8 eV (a zero at 0.60 eV is too damped) along a, 5.78 eV along b and none under 8 eV (a zero at 0.65 eV is too damped) along c.", "Up to 8 eV, the mean ε₂ of the transitions between bands has a local peak of 2.4 at 6.4 eV. It is already over 1 at 0.3 eV, the lowest energy that is looked at, so no onset is given. A clear window, in which it stays under 1 just above the plasmon, is looked for only where the plasmon lies under 5 eV.", "At 633 nm, depending on the polarisation, it reflects 53% along a, 56% along b and 59% along c, a contrast of 7 points by the unrounded values.", "Between 0.5 and 5 eV, a small sphere of it in water absorbs with its most prominent peak at 4.26 eV, where its cross-section for each volume is 133 μm² per μm³ and ε is −2.6 + 2.7i for the polarisation that absorbs most. The sphere's plasmon needs ε₁ near −3.5 and a small ε₂.", "From 0.61 eV to 1.21 eV, ε₁ is negative for one polarisation and positive for another, and that is the widest of several such stretches. But to count as hyperbolic it has to be larger in size than ε₂ in both, and no such range is 0.05 eV wide. Within that stretch it comes nearest at 0.78 eV, where ε is 1.7 + 34i along a, −8.9 + 40i along b and 4.0 + 30i along c."]}, "run_times": {"this_property": ["r²SCAN single point with independent-particle optics (8 atoms, 288 k-points, 144-point k-mesh for the optics, 157 bands, k·p interpolation between the k-points): 1.9 min on 4 vCPUs (AMD EPYC)."]}}